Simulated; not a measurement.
{"formula": "Mo2N", "space_group": "I4_1/amd", "property": "relaxed structure and ground state", "method": {"name": "r²SCAN+rVV10", "program": "dft", "in_general": "The crystal is relaxed with density functional theory in a plane-wave PAW code, using r²SCAN+rVV10, with spin. That is r²SCAN, a meta-GGA functional, with the nonlocal rVV10 term for dispersion forces. DFT starts from a learned potential's guess (PET-MAD or PET-OMat) where that lies near the starting structure, and from the starting structure too where the guess goes far. A few collinear magnetic orders are tried wherever a moment survives, and the relaxation keeps the starting symmetry unless such an order lowers it. All this is at 0 K, for perfectly ordered crystals, without zero-point energy, spin–orbit coupling or a Hubbard U."}, "values": {"volume_Å3_per_atom": 11.88, "density_g_per_cm3": 9.59, "formation_energy_eV_per_atom": -0.37, "cohesive_energy_eV_per_atom": 5.97, "band_gap_eV": 0.0, "magnetic_order": "none"}, "structure": {"origin_choice": 2, "cell": {"a": 4.248, "c": 7.899}, "sites": [["Mo", "8e", 0, 0.25, 0.1392], ["N", "4a", 0, 0.75, 0.125]], "relaxed_in": "r²SCAN+rVV10", "starting_structure": "a measured one from the Crystallography Open Database", "before_relaxation": {"space_group": "I4_1/amd", "origin_choice": 2, "cell": {"a": 4.2, "c": 8}, "sites": [["Mo", "8e", 0, 0.25, 0.133], ["N", "4a", 0, 0.75, 0.125]]}}, "measured": ["Measured at an unlisted temperature: a = 4.200 Å and c = 8.000 Å (Monatshefte für Chemie 101, 127, 1970; COD 1541975). The relaxed volume is 1.0% larger. In the measured cell, the relaxed fractional coordinates put every atom within 0.05 Å of its measured place."], "notes_on_the_results": {"notes": ["Relaxed Mo₂N: space group I4_1/amd, 6 atoms in the primitive cell, 11.88 Å³ per atom, 9.59 g/cm³", "Neighbours: Mo has 3 N (1 at 2.09 and 2 at 2.13 Å) and 12 Mo at 2.75 to 3.06 Å. N has 6 Mo (2 at 2.09 and 4 at 2.13 Å) [NMo₆ octahedron, angles 87 to 93°].", "Formation energy: −0.370 eV per atom, from bcc Mo (space group Im-3m) and N₂ molecules.", "Magnetism: no moments. No lower state came from starting with parallel or opposed spins.", "Band gap (r²SCAN+rVV10): none, so it is a metal. The density of states at the Fermi level, averaged over about 0.1 eV, is 0.66 per eV per atom."]}, "run_times": {"this_calculation": ["r²SCAN+rVV10 single point, 10 runs: from 4 s (6 atoms, 432 k-points, light settings) to 9 s (12 atoms, 216 k-points, spin-polarised, light settings) on 4 vCPUs (AMD EPYC), summing to 57 s.", "r²SCAN+rVV10 single point, 2 runs (12 atoms, 216 k-points, spin-polarised, light settings): 4 to 5 s each on 16 vCPUs (AMD EPYC).", "r²SCAN+rVV10 relaxation (6 atoms, 600 k-points, 5 steps): 5 s on 4 vCPUs (AMD EPYC).", "r²SCAN+rVV10 single point with band energies (6 atoms, 600 k-points, bands at 301 k-points): 8 s on 4 vCPUs (AMD EPYC).", "Together these used 7.1 vCPU-minutes."]}}